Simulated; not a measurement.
{"formula": "SrSnSi3O9", "space_group": "P-6c2", "property": "electronic permittivity and Born charges", "method": {"name": "HSE06 perturbation theory, with the ions held, on the structure from r²SCAN", "program": "dft", "known_error": "In our tests of HSE06 on 19 crystals without moments, the electronic permittivity was typically 2% from the measured one, and at worst 35% too low."}, "notes": ["The indices and the reflectance, at normal incidence, hold well below the gap and above the vibrations, and the polarisability is by Clausius and Mossotti's relation. A single permittivity is a mean over directions, and the single index and the reflectance follow from the mean electronic permittivity. The principal indices are listed lowest first, and the birefringence is their spread.", "Tensors have x along a and y in the plane of a and b, and a Born tensor is that of the atom at its site's listed position, with a row for each direction of the field. An element's sites are numbered in the structure's order.", "The structure's stability wasn't tested in HSE06.", "The values leave out spin–orbit coupling.", "The remaining notes are on the crystal's structure and ground state.", "The gap in r²SCAN is typically 20 to 30% too narrow, by our tests."], "values": {"electronic_permittivity": 2.65, "refractive_index": 1.63, "principal_refractive_indices": [1.621, 1.631, 1.631], "birefringence": 0.009, "reflectance_below_the_gap": 0.057, "electronic_polarisability_Å3_per_formula_unit": 15.9, "electronic_permittivity_tensor": [[2.66, 0, 0], [0, 2.66, 0], [0, 0, 2.63]], "born_charges_e": [{"site": "Sr", "mean": 2.56, "tensor": [[2.73, 0, 0], [0, 2.73, 0], [0, 0, 2.21]]}, {"site": "Sn", "mean": 4.07, "tensor": [[3.89, 0, 0], [0, 3.89, 0], [0, 0, 4.42]]}, {"site": "Si", "mean": 3.23, "tensor": [[2.85, 0.01, 0], [0.39, 3.62, 0], [0, 0, 3.23]]}, {"site": "O1", "mean": -1.76, "tensor": [[-1.41, 0.41, 0], [0.27, -2.77, 0], [0, 0, -1.11]]}, {"site": "O2", "mean": -1.84, "tensor": [[-1.64, -0.17, 0.64], [-0.23, -1.71, 0.27], [0.59, 0.2, -2.17]]}]}, "structure": {"cell": {"a": 6.614, "c": 9.902}, "sites": [["Sr", "2a", 0, 0, 0], ["Sn", "2c", "1/3", "2/3", 0], ["Si", "6k", 0.4379, 0.0497, 0.25], ["O", "6k", 0.4157, 0.2852, 0.25], ["O", "12l", 0.0873, 0.3969, 0.1135]], "relaxed_in": "r²SCAN", "starting_structure": "a guess, made by putting other elements into another crystal's structure, and relaxing or resizing it with learned potentials"}, "ground_state": {"method": "r²SCAN", "program": "dft", "energy_above_hull_meV_per_atom": 0, "magnetic_order": "none"}, "run_times": {"this_property": ["HSE06 single point (28 atoms, 18 k-points): 25 s on 16 vCPUs (AMD EPYC).", "HSE06 DFPT permittivity and Born charges with their ground state (28 atoms, 18 k-points, further k-points of its own for the field's response): 62 s on 32 vCPUs (AMD EPYC).", "Together these used 40 vCPU-minutes."]}}